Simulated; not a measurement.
{"formula": "SrZr(PO4)2", "space_group": "P-1", "property": "point defect", "of": {"defect": "Li on Sr's site"}, "method": {"name": "HSE06 supercell at one k-point, with the atoms held where r²SCAN left them after a search in PBEsol, and corrected for its size", "program": "VASP 6.6.1, with our DFT code for the band gap and the permittivities, and pydefect 0.10.1 for the correction", "known_error": "Only two deep acceptors' levels were checked, which were 0.06 and 0.13 eV deeper than measured; it binds localised holes less deeply than our study in r²SCAN, by up to 2 eV in the widest gaps."}, "notes": ["Charges from +1 to −1 were calculated, in a supercell of 96 atoms whose images lie 10.8 Å apart. There, at one mean-value k-point, away from Γ, VASP relaxed ten defect structures with PBEsol, and then, with r²SCAN, the best at each charge that the defect held. A relaxation stops, often at its first step in the second functional, once it is predicted to gain under 4 meV more in the first or 8 meV in the second, and that gain is counted. One that runs out of steps may have up to 50 meV left. The size correction (after Kumagai and Oba) uses a static permittivity of 8.6 to 11.8 by axis.", "Only the nearest neighbours are listed, so longer bonds may be left out.", "The remaining notes are on the crystal's structure and ground state.", "The gap in r²SCAN is typically 20 to 30% too narrow, by our tests."], "caution": "Some of these results are doubtful; see the notes after them.", "structure": {"cell": {"a": 5.143, "b": 7.753, "c": 7.911, "alpha": 92.6, "beta": 95.97, "gamma": 90.35}, "sites": [["Sr", "2i", 0.1988, 0.0241, 0.2705], ["Zr", "2i", 0.1614, 0.5268, 0.2224], ["P", "2i", 0.2847, 0.2492, 0.872], ["P", "2i", 0.2995, 0.7098, 0.6251], ["O", "2i", 0.0617, 0.6858, 0.7281], ["O", "2i", 0.0878, 0.2574, 0.7091], ["O", "2i", 0.192, 0.4175, 0.9663], ["O", "2i", 0.2387, 0.0872, 0.961], ["O", "2i", 0.2697, 0.5803, 0.4732], ["O", "2i", 0.3105, 0.8971, 0.5778], ["O", "2i", 0.4301, 0.7266, 0.1679], ["O", "2i", 0.4518, 0.3335, 0.2594]], "relaxed_in": "r²SCAN", "starting_structure": "a calculated one from the Materials Project"}, "values": {"host_band_gap_eV": 6.1, "stable_charges": [0, -1], "further_charges_may_be_stable": true, "transition_levels": [{"charges": "0/-1", "above_valence_band_eV": 0.81, "below_conduction_band_eV": 5.28}]}, "ground_state": {"method": "r²SCAN", "program": "our DFT code", "energy_above_hull_meV_per_atom": 5, "magnetic_order": "none"}, "notes_on_the_results": {"notes": ["VASP then ran HSE06 on two of the defect's structures and on the perfect cell, with the atoms held. Those are the states that were stable in r²SCAN or might become so, and the hybrid hasn't tested any other charge. The valence-band top is the perfect cell's highest level, moved by r²SCAN's step from its k-point to the true top, and the gap of 6.1 eV is HSE06's by our DFT code.", "As the Fermi level rises through the gap, the defect's charge goes from 0 to −1. (0/−1) lies 0.81 eV above the valence-band top and 5.28 eV below the conduction-band bottom. No positive state was found to be stable in the gap (but no starting structure put a second hole into the first one's distortion).", "Counting from the valence-band top, the study from r²SCAN's energies, in the same gap, has (0/−1) at 1.66 eV. That study's energy at a charge of 0 isn't plain r²SCAN's, whose self-interaction tends to spread a carrier. The trapped hole's energy is taken from its orbital, as calculated in the same structure without that carrier.", "At a charge of −1, it has 4 O at 1.92 to 3.13 Å, where Sr had 9 O at 2.55 to 3.05 Å (of which 5 O are now 2.92 to 4.06 Å away), and lies 1.2 Å off the site. At a charge of 0, with one unpaired electron and 65% of the atoms' spin on one O, it has 4 O at 1.92 to 3.09 Å, where Sr had 9 O at 2.55 to 3.05 Å (of which 5 O are now 2.95 to 4.13 Å away), and lies 1.3 Å off the site.", "With self-interaction taken out, the study in r²SCAN traps a hole 1.66 eV from the valence-band top, at a charge of 0. Methods can differ by half an eV or more on such a carrier, even on one structure.", "HSE06 often makes so wide a gap too narrow, by a few tenths of an eV or, in the widest, by over 2 eV, so levels may lie further from one edge or both than is given, and one just inside the true gap may be missed."]}, "run_times": {"this_property": ["Our DFT code, r²SCAN single point (24 atoms, 36 k-points): 18 s on 4 vCPUs (Intel Xeon).", "Our DFT code, HSE06 single point with band energies (24 atoms, 16 k-points, bands at 2 k-points): 95 s on 16 vCPUs (AMD EPYC).", "Our DFT code, r²SCAN single point with band energies (24 atoms, 64 k-points, bands at 4 k-points): 11 s on 16 vCPUs (AMD EPYC).", "Our DFT code, r²SCAN DFPT Γ-point phonons, permittivity and Born charges with their ground state (24 atoms, 36 k-points, further k-points of its own for the field's response): 63 s on 16 vCPUs (AMD EPYC).", "pydefect, finite-size charge corrections, 25 runs: 2 to 5 s each on 4 vCPUs (AMD EPYC), summing to 68 s.", "Its runs, timed or not, include those on the perfect crystal, and the semilocal search for the defect's structures."]}}